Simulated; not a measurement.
{"formula": "Ag5In2Cl12", "space_group": "C2/m", "property": "lattice thermal conductivity", "of": {"temperature_K": 300}, "method": {"name": "the phonons' Boltzmann equation with three-phonon, four-phonon and isotope scattering but none by electrons, and wave-like tunnelling between branches, on forces from r²SCAN+rVV10", "program": "The DFT code, phono3py 4.13 and FourPhonon 1.3, with our own scripts for the force constants", "known_error": "In our tests near 300 K, some in PBEsol, crystals that were too anharmonic for this method or had imaginary modes came out at 0.3 to 4 times the measured value."}, "notes": ["The crystal is taken as perfectly ordered, and any mixing of its elements on one kind of site, as in a solid solution, would usually lower the conductivity, and greatly if their masses differ widely.", "An element's sites are numbered in the order in which the structure lists them.", "The supercells' electrons are smeared by 0.2 eV, which weakens any anomaly that comes from the Fermi surface.", "Wavevectors q are in the reciprocal axes of the conventional cell."], "caution": "Some of these results are doubtful; see the notes after them.", "structure": {"cell": {"a": 13.661, "b": 7.36, "c": 9.22, "beta": 104.07}, "sites": [["Ag", "2a", 0, 0, 0], ["Ag", "4i", 0.2767, 0, 0.7997], ["Ag", "4i", 0.2923, 0, 0.1254], ["In", "4h", 0, 0.2506, 0.5], ["Cl", "4i", 0.0419, 0, 0.3331], ["Cl", "4i", 0.4623, 0, 0.6745], ["Cl", "8j", 0.13, 0.2437, 0.0262], ["Cl", "8j", 0.1795, 0.2612, 0.6388]], "relaxed_in": "r²SCAN+rVV10", "starting_structure": "a calculated one from the Alexandria database"}, "values": {"conductivity_W_per_m_K": null}, "ground_state": {"method": "r²SCAN+rVV10", "program": "dft", "energy_above_hull_meV_per_atom": 29, "magnetic_order": "none"}, "notes_on_the_results": {"notes": ["The conductivity isn't settled, since at 300 K the calculated widths of its phonons are on average 16.3% of their frequencies, counting none as over 100%, and we trust this perturbation theory only up to 8%. Without four-phonon scattering, whose calculated rates are unsure once they are so high, the mean width would be 10.6%. The fitted force constants give no imaginary phonon.", "The solution itself came to 0.45 W/(m K), as a mean over directions. That and the figures below may be far off, and count as no values. In our tests, crystals that were too anharmonic mostly came out at 0.4 to 0.9 times their measured conductivities, but CuI at 4 times. The force constants were fitted to the forces in 74 randomly displaced supercells, without the long-range forces of Born charges, which need a gap.", "By direction, the solution came to 0.36 W/(m K) along a, 0.66 along b and 0.29 along c, and its principal values are 0.24, 0.45 and 0.66. The lowest lies 28° from c.", "In r²SCAN+rVV10 the crystal has no gap, or one of under 0.1 eV. Heat that electrons carry, which is most of a good metal's, is left out, and so is their scattering of phonons. In our test, InAs, InSb and black phosphorus, whose calculated gaps are under 0.1 eV, came within 13% of their measured conductivities. Cu, TiC and θ-TaN came within 15% of the lattice's part in published calculations that have that scattering, but W was 4 times as high. Al was about 2 to 3.5 times as high as published even without it. TiN, HfN, TaC and NbC, which were checked for their high values, were 4 to 9 times as high as published lattice parts.", "The heat capacity is 1.67 MJ/(m³ K). In displacements as large as classical thermal motion's, the cubic forces are 25% of the harmonic ones. The strongest bonds set that figure, which says little of a loosely held atom. Over all the modes, most of which carry little heat, the phonons' widths are on average 16.3% of their frequencies, and would be 10.6% without four-phonon scattering. Four-phonon collisions make 29% of the scattering of those that carry the heat.", "Half of the heat is carried by phonons below 48 cm⁻¹, and nine tenths below 219, in a spectrum that reaches 289. Half is carried by free paths of over 0.79 nm, in modes that hold 4.3% of the heat capacity. Half is carried by phonons that are faster than 1.2 km/s, and half by those that live longer than 0.79 ps. These medians follow whichever modes still carry the heat, so more scattering can raise them. Those figures are of the mean over directions. In the worst one, half of the heat is carried by modes that hold 0.42% of the heat capacity, and the carriers' velocities have a median component that way of 0.61 km/s, and their lifetimes a median of 2.8 ps. In the best, those are 4.4%, 1.1 km/s and 0.47 ps.", "By frequency, in steps of 25 cm⁻¹ from zero, the shares of the heat are 32, 20, 12, 7, 5, 3, 3, 7, 3 and 6%, with 3% above 250. By branch, counted from the lowest at each wavevector, the first 6 carry 16, 11, 7, 3, 4 and 3%, and the other 51 together 56%.", "These are the 8 modes with the largest shares of the heat on this mesh of 350 wavevectors, each with its number of equivalent wavevectors, its frequency, speed and lifetime, and their joint share: branch 3 at q = (1/5, 0, 0), ×2, 16 cm⁻¹, 3.0 km/s, 8.0 ps, 3.2%; branch 2 at q = (0, 0, 1/5), ×2, 10 cm⁻¹, 1.4 km/s, 18 ps, 2.6%; branch 1 at q = (1/5, 0, 0), ×2, 7 cm⁻¹, 1.4 km/s, 29 ps, 2.4%; branch 1 at q = (1/5, 1/7, 0), ×4, 9 cm⁻¹, 1.2 km/s, 14 ps, 2.1%; branch 1 at q = (0, 1/7, 0), ×2, 6 cm⁻¹, 1.00 km/s, 23 ps, 1.5%; branch 1 at q = (0, 0, 1/5), ×2, 6 cm⁻¹, 1.1 km/s, 14 ps, 1.3%; branch 2 at q = (1/5, 0, −1/5), ×2, 10 cm⁻¹, 1.1 km/s, 14 ps, 1.3%; branch 2 at q = (0, 1/7, 1/5), ×4, 17 cm⁻¹, 1.5 km/s, 4.5 ps, 1.1%. The modes nearest Γ also stand for the longer waves that the mesh misses, so their shares, and those of the lowest frequencies, depend on the mesh. The four-phonon rates are sampled at random, so the lifetime and share of a mode that is scattered mostly that way can be far off.", "It would be 21% higher without four-phonon scattering, the same with one isotope of each element, and the same by relaxation times. Tunnelling between modes gives 67% of it, or 0.30 W/(m K), which is left out of the shares of the heat above. Our own correction for the longest sound waves, which phono3py's mesh samples poorly, gives 3% of the conductivity. In grains of 100 nm, whose walls scatter every phonon, it is 0.45 W/(m K), or 100% as much. That includes 0.30 W/(m K) of tunnelling, which was calculated again with the walls' scattering added to the modes' widths. Of the heat in those grains, tunnelling aside, half is carried below 50 cm⁻¹ and nine tenths below 223, and the lowest three branches carry 32%. With tunnelling, the conductivity within such a grain is 0.35 W/(m K) along a, 0.66 along b and 0.28 along c. Tunnelling isn't calculated again for the mean values without four-phonon scattering and with one isotope of each element, but is held at 0.30 W/(m K).", "By the fitted force constants, the lowest optical mode at Γ is 27 cm⁻¹, with 99% of its kinetic energy on Ag (86% on Ag2 and 12% on Ag3); and the lowest mode of the waves that double the cell, at q = (0, 0, 1/2), is 13 cm⁻¹, moving the atoms mostly along b, with 41% of its kinetic energy on Cl (18% on Cl4 and 10% on Cl1), 36% on In and 23% on Ag (15% on Ag2). Under 40 cm⁻¹ the fit can be off by tens of cm⁻¹, and can hide a weak instability. A mode can be low because its atoms are heavy, so these shares needn't show which atom is held most loosely.", "At 300 K its phonons are strongly damped. Heat then also shifts their frequencies, which is left out, and can change the value by a third or more.", "A separate calculation of its harmonic spectrum, by frozen waves, found no imaginary mode at its own wavevectors.", "The remaining notes are on the crystal's structure and ground state.", "By the formula's charges, there are holes on its Ag or its anions, which r²SCAN+rVV10 may spread too far. So the real crystal may have moments or a gap, as most other salts with such holes do in our calculations."]}, "run_times": {"this_property": ["Drawing of randomly displaced supercells: 2 s on 4 vCPUs (AMD EPYC).", "r²SCAN+rVV10 single point, 78 runs: from 21 s (76 atoms, 12 k-points) to 5.7 min (95 atoms, 40 k-points) on 16 vCPUs, summing to 1.7 h.", "phono3py and FourPhonon, phonon Boltzmann transport with three-phonon scattering and randomly sampled four-phonon processes, after a fit of force constants to given forces (19 atoms, 350 three-phonon q-points): 8.1 min on 16 vCPUs (AMD EPYC).", "Together these used 29 vCPU-hours."]}}